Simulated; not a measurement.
{"formula": "C16H15N3O3S", "space_group": "P-1", "property": "electric field gradients and quadrupole couplings", "method": {"name": "r²SCAN+rVV10", "program": "dft", "known_error": "In our tests on 74 crystals, 83 quadrupole couplings of various elements lay typically 10% from the measured ones, and within 25% four times in five, though small ones can be far off."}, "notes": ["The gradients are for atoms at rest. Vzz is the tensor's principal value of largest size. A coupling is the size of eQVzz/h, for the isotope's tabulated quadrupole moment Q (Stone, IAEA, INDC(NDS)-0833, 2021). A site's number counts its element's sites in the structure's order.", "Our tests had no ²H, and no ¹⁴N in a molecule. Where water or a CH₃, NH₃ or NH₄ group turns, a measured coupling is an average, and can be far smaller.", "The remaining notes are on the crystal's structure and ground state.", "In a crystal of molecules, the gap in r²SCAN+rVV10 was typically 35 to 45% narrower than by G₀W₀ in our tests."], "structure": {"cell": {"a": 8.079, "b": 9.411, "c": 10.744, "alpha": 97.52, "beta": 105.81, "gamma": 111.82}, "sites": [["C", "2i", 0.0146, 0.3619, 0.3974], ["C", "2i", 0.0209, 0.6088, 0.1441], ["C", "2i", 0.05, 0.1223, 0.1307], ["C", "2i", 0.048, 0.5706, 0.7125], ["C", "2i", 0.0578, 0.0442, 0.7281], ["C", "2i", 0.0816, 0.5433, 0.246], ["C", "2i", 0.0969, 0.9716, 0.8298], ["C", "2i", 0.1301, 0.9793, 0.3356], ["C", "2i", 0.1762, 0.9069, 0.4431], ["C", "2i", 0.1723, 0.4384, 0.9197], ["C", "2i", 0.2343, 0.1417, 0.1917], ["C", "2i", 0.2239, 0.4107, 0.4667], ["C", "2i", 0.2421, 0.6171, 0.7801], ["C", "2i", 0.2762, 0.0719, 0.2951], ["C", "2i", 0.3032, 0.5515, 0.8813], ["C", "2i", 0.4214, 0.0697, 0.8509], ["H", "2i", 0.0148, 0.1777, 0.0514], ["H", "2i", 0.1255, 0.6983, 0.1171], ["H", "2i", 0.1673, 0.1161, 0.6941], ["H", "2i", 0.2209, 0.3891, 1.0003], ["H", "2i", 0.2502, 0.3974, 0.5684], ["H", "2i", 0.2715, 0.3337, 0.4153], ["H", "2i", 0.326, 0.9477, 0.5027], ["H", "2i", 0.3094, 0.654, 0.5268], ["H", "2i", 0.3458, 0.2141, 0.1595], ["H", "2i", 0.344, 0.7068, 0.7517], ["H", "2i", 0.4202, 0.0875, 0.3446], ["H", "2i", 0.3883, 0.0144, 0.7462], ["H", "2i", 0.4542, 0.5885, 0.9303], ["H", "2i", 0.4424, 0.1929, 0.8609], ["H", "2i", 0.4509, 0.9347, 0.0861], ["O", "2i", 0.2723, 0.9843, 0.8964], ["O", "2i", 0.3942, 0.5131, 0.2583], ["O", "2i", 0.4208, 0.7798, 0.3484], ["N", "2i", 0.045, 0.7966, 0.4664], ["N", "2i", 0.1159, 0.7378, 0.5688], ["N", "2i", 0.3421, 0.5757, 0.4736], ["S", "2i", 0.3289, 0.6107, 0.3274]], "relaxed_in": "r²SCAN+rVV10", "starting_structure": "a measured one from the Crystallography Open Database"}, "values": {"sites": {"C1": {"Vzz_1e21_V_per_m2": 3.19, "asymmetry": 0.08}, "C2": {"Vzz_1e21_V_per_m2": 2.92, "asymmetry": 0.18}, "C3": {"Vzz_1e21_V_per_m2": 2.37, "asymmetry": 0.32}, "C4": {"Vzz_1e21_V_per_m2": 2.3, "asymmetry": 0.35}, "C5": {"Vzz_1e21_V_per_m2": 2.1, "asymmetry": 0.19}, "C6": {"Vzz_1e21_V_per_m2": -1.94, "asymmetry": 0.33}, "C7": {"Vzz_1e21_V_per_m2": -3.49, "asymmetry": 0.07}, "C8": {"Vzz_1e21_V_per_m2": 2.6, "asymmetry": 0.34}, "C9": {"Vzz_1e21_V_per_m2": 3.82, "asymmetry": 0.21}, "C10": {"Vzz_1e21_V_per_m2": 3.18, "asymmetry": 0.07}, "C11": {"Vzz_1e21_V_per_m2": 2.92, "asymmetry": 0.1}, "C12": {"Vzz_1e21_V_per_m2": 3.32, "asymmetry": 0.52}, "C13": {"Vzz_1e21_V_per_m2": 3.08, "asymmetry": 0.18}, "C14": {"Vzz_1e21_V_per_m2": 2.52, "asymmetry": 0.19}, "C15": {"Vzz_1e21_V_per_m2": 3.19, "asymmetry": 0.11}, "C16": {"Vzz_1e21_V_per_m2": 4.64, "asymmetry": 0.13}, "H1": {"Vzz_1e21_V_per_m2": 2.94, "asymmetry": 0.07, "isotope": "2H", "quadrupole_coupling_size_MHz": 0.203, "highest_NQR_line_MHz": 0.156}, "H2": {"Vzz_1e21_V_per_m2": 2.85, "asymmetry": 0.08, "isotope": "2H", "quadrupole_coupling_size_MHz": 0.197, "highest_NQR_line_MHz": 0.151}, "H3": {"Vzz_1e21_V_per_m2": 2.88, "asymmetry": 0.07, "isotope": "2H", "quadrupole_coupling_size_MHz": 0.199, "highest_NQR_line_MHz": 0.153}, "H4": {"Vzz_1e21_V_per_m2": 2.86, "asymmetry": 0.07, "isotope": "2H", "quadrupole_coupling_size_MHz": 0.198, "highest_NQR_line_MHz": 0.152}, "H5": {"Vzz_1e21_V_per_m2": 2.69, "asymmetry": 0.04, "isotope": "2H", "quadrupole_coupling_size_MHz": 0.186, "highest_NQR_line_MHz": 0.141}, "H6": {"Vzz_1e21_V_per_m2": 2.64, "asymmetry": 0.06, "isotope": "2H", "quadrupole_coupling_size_MHz": 0.183, "highest_NQR_line_MHz": 0.14}, "H7": {"Vzz_1e21_V_per_m2": 2.7, "asymmetry": 0.07, "isotope": "2H", "quadrupole_coupling_size_MHz": 0.186, "highest_NQR_line_MHz": 0.143}, "H8": {"Vzz_1e21_V_per_m2": 3.07, "asymmetry": 0.18, "isotope": "2H", "quadrupole_coupling_size_MHz": 0.212, "highest_NQR_line_MHz": 0.169}, "H9": {"Vzz_1e21_V_per_m2": 2.95, "asymmetry": 0.08, "isotope": "2H", "quadrupole_coupling_size_MHz": 0.204, "highest_NQR_line_MHz": 0.157}, "H10": {"Vzz_1e21_V_per_m2": 2.89, "asymmetry": 0.05, "isotope": "2H", "quadrupole_coupling_size_MHz": 0.2, "highest_NQR_line_MHz": 0.152}, "H11": {"Vzz_1e21_V_per_m2": 2.91, "asymmetry": 0.08, "isotope": "2H", "quadrupole_coupling_size_MHz": 0.201, "highest_NQR_line_MHz": 0.155}, "H12": {"Vzz_1e21_V_per_m2": 2.73, "asymmetry": 0.07, "isotope": "2H", "quadrupole_coupling_size_MHz": 0.188, "highest_NQR_line_MHz": 0.145}, "H13": {"Vzz_1e21_V_per_m2": 2.91, "asymmetry": 0.07, "isotope": "2H", "quadrupole_coupling_size_MHz": 0.201, "highest_NQR_line_MHz": 0.154}, "H14": {"Vzz_1e21_V_per_m2": 2.7, "asymmetry": 0.08, "isotope": "2H", "quadrupole_coupling_size_MHz": 0.186, "highest_NQR_line_MHz": 0.144}, "H15": {"Vzz_1e21_V_per_m2": 2.71, "asymmetry": 0.1, "isotope": "2H", "quadrupole_coupling_size_MHz": 0.187, "highest_NQR_line_MHz": 0.145}, "O1": {"Vzz_1e21_V_per_m2": 17.0, "asymmetry": 0.71, "isotope": "17O", "quadrupole_coupling_size_MHz": 10.5, "highest_NQR_line_MHz": 2.93}, "O2": {"Vzz_1e21_V_per_m2": 11.4, "asymmetry": 0.13, "isotope": "17O", "quadrupole_coupling_size_MHz": 7.07, "highest_NQR_line_MHz": 2.11}, "O3": {"Vzz_1e21_V_per_m2": 11.7, "asymmetry": 0.04, "isotope": "17O", "quadrupole_coupling_size_MHz": 7.25, "highest_NQR_line_MHz": 2.18}, "N1": {"Vzz_1e21_V_per_m2": -10.2, "asymmetry": 0.2, "Vzz_axis": "at 42° to its shortest bond (to C)", "isotope": "14N", "quadrupole_coupling_size_MHz": 5.03, "highest_NQR_line_MHz": 4.03}, "N2": {"Vzz_1e21_V_per_m2": -9.03, "asymmetry": 0.23, "Vzz_axis": "at 43° to its shortest bond (to C)", "isotope": "14N", "quadrupole_coupling_size_MHz": 4.46, "highest_NQR_line_MHz": 3.6}, "N3": {"Vzz_1e21_V_per_m2": -9.67, "asymmetry": 0.26, "Vzz_axis": "at 67° to the line to its nearest atom, an H", "isotope": "14N", "quadrupole_coupling_size_MHz": 4.78, "highest_NQR_line_MHz": 3.89}, "S": {"Vzz_1e21_V_per_m2": 2.39, "asymmetry": 0.27, "isotope": "33S", "quadrupole_coupling_size_MHz": 4.01, "highest_NQR_line_MHz": 2.03}}}, "ground_state": {"method": "r²SCAN+rVV10", "program": "dft", "energy_above_hull_meV_per_atom": 281, "magnetic_order": "none"}, "notes_on_the_results": {"notes": ["By Löwdin's projections, N1's p orbital along the axis of Vzz holds 1.56 electrons, and the two across it 1.10 each on average; N2's p orbital along the axis of Vzz holds 1.54 electrons, and the two across it 1.11 each on average; N3's p orbital along the axis of Vzz holds 1.73 electrons, and the two across it 1.23 each on average. These counts move charge from anions to cations, so they compare only between sites with like neighbours, and to about 0.03 electron. In our tests such counts followed large changes of a gradient, but not always those of about 10%.", "The remaining notes are on the crystal's structure and ground state.", "Its volume ends 7% smaller than in the measured structure from which it began. The calculation leaves out thermal and zero-point expansion."]}, "run_times": {"this_property": ["r²SCAN+rVV10 single point with electric field gradients (76 atoms, 60 k-points): 56 s on 16 vCPUs (Intel Xeon).", "r²SCAN+rVV10 single point (76 atoms, 60 k-points): 63 s on 16 vCPUs (Intel Xeon).", "Together these used 32 vCPU-minutes."]}}